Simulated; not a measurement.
{"formula": "CsGdTe2", "space_group": "P6_3/mmc", "property": "refractive index and optical absorption", "method": {"name": "r²SCAN+rVV10 by independent particles, moved to HSE06's gap, without excitons, local fields, phonons or spin–orbit coupling", "program": "dft", "known_error": "We have no test on magnets, and in our tests on 54 other crystals with direct gaps over 1.2 eV, it missed the refractive index measured below the gap by 3% on average."}, "notes": ["In a magnet one shift for all transitions is crude, and those within an ion's own shell, which colour many such crystals, are missing. If p, d or f levels of Te form a band edge, spin–orbit coupling mixes them, which can brighten a weak or forbidden transition, though not one that parity forbids, and can shrink the spread between polarisations. r²SCAN+rVV10 misplaces the f levels of Gd, so the transitions from or to them are unreliable.", "The onsets share the error of HSE06's gap. In our tests on 150 semiconductors to which it gave 1 to 4 eV, HSE06 missed the measured gap by 0.3 eV on average, and was up to about 1 eV too narrow in ionic ones.", "The remaining notes are on the crystal's structure and ground state.", "The gap in r²SCAN+rVV10 is typically 20 to 30% too narrow, by our tests.", "With spin–orbit coupling a gap in r²SCAN+rVV10 is usually too narrow, so it needn't be nearer the real one than the gap without.", "r²SCAN+rVV10 can choose the wrong magnetic order, or give one to a crystal that really has none."], "caution": "Some of these results are doubtful; see the notes after them.", "values": {"refractive_index_at_long_wavelengths": 2.49, "electronic_permittivity": 6.2, "refractive_index_at_589_nm": 2.83, "refractive_index_at_589_nm_by_polarisation": {"across c": 2.92, "along c": 2.66}, "birefringence_at_long_wavelengths": 0.118, "birefringence_at_589_nm": 0.281, "abbe_number": null, "onset_of_direct_absorption_at_1_per_μm_eV": 2.33, "onset_above_band_gap_eV": 0.35, "onset_of_direct_absorption_at_10_per_μm_eV": 2.74, "direct_absorption_at_589_nm_per_μm": 0.31, "efficiency_of_an_ideal_solar_cell_0.5_μm_thick_by_direct_absorption_percent": 15.1}, "structure": {"cell": {"a": 4.536, "c": 17.704}, "sites": [["Cs", "2c", "1/3", "2/3", 0.25], ["Gd", "2a", 0, 0, 0], ["Te", "4f", "1/3", "2/3", 0.5966]], "relaxed_in": "r²SCAN+rVV10", "starting_structure": "a calculated one from the Alexandria database"}, "ground_state": {"method": "r²SCAN+rVV10", "program": "dft", "energy_above_hull_meV_per_atom": 0, "magnetic_order": "antiferromagnetic"}, "notes_on_the_results": {"notes": ["Every transition is moved up by 0.34 eV, which makes the least direct gap 1.98 eV, as in HSE06. That is also its band gap.", "The transition across r²SCAN+rVV10's least direct gap is weak: its Kane energy 2|p|²/m is 0.21 eV, as a mean over polarisations (0.32 across c and 0.00 along c). That is summed over the 4 transitions within about 0.03 eV of the lowest. The first transition at that point whose mean Kane energy is 1 eV or more lies 0.72 eV higher.", "Direct absorption that is under 1 per μm, but can still matter in a thick piece, begins at the least direct gap of 1.98 eV.", "Some polarisation reaches 1 per μm at 2.13 eV, and at 2.60 eV all of them do, a spread of 0.47 eV. By axis, it is first reached at 2.27 eV across c and 2.60 eV along c.", "Up to 9 eV, the mean ε₂, smoothed by 0.1 eV, has peaks of 8.9 at 3.2 eV, 8.9 at 5.2 eV and 8.0 at 5.9 eV.", "Light of 589 nm lies above the direct gap, so the index there is the real part of a complex one, which we haven't tested and which can change fast with the wavelength. The mean index rises by 0.4866 from 656 to 486 nm, for an Abbe number of 3.8, which doesn't count, since the crystal absorbs at or near those wavelengths.", "Sunlight (AM1.5G) offers 15.1 mA/cm² above the band gap of 1.98 eV, of which a film 500 nm thick on a mirror, with no reflection at its front, absorbs 9.8. With only the radiative loss of a perfect absorber with that gap, a film's efficiency would be 15.1%.", "The order of its spins splits polarisations that the given structure makes alike, so the spread of the onsets is unsure, and the birefringence may owe something to that order.", "Spin–orbit coupling, which is left out, narrows the band gap by an estimated 0.26 eV, and may move the onsets by as much. The absorption at 589 nm could then be much stronger."]}, "run_times": {"this_property": ["HSE06 single point with band energies (16 atoms, 18 k-points, bands at 8 k-points, spin-polarised): 1.8 min on 32 vCPUs (Intel Xeon).", "PBEsol+U single point (16 atoms, 6 k-points, spin-polarised): 19 s on 4 vCPUs (Intel Xeon).", "HSE06 single point (16 atoms, 18 k-points, spin-polarised): 55 s on 32 vCPUs (Intel Xeon).", "r²SCAN+rVV10 single point with independent-particle optics (16 atoms, 96 k-points, 272 bands, k·p interpolation between the k-points, spin-polarised): 4.5 min on 16 vCPUs (Intel Xeon).", "r²SCAN+rVV10 single point with independent-particle optics (16 atoms, 96 k-points, 1 k-point for the optics, 83 empty bands, spin-polarised): 56 s on 16 vCPUs (Intel Xeon).", "Together these used 2.9 vCPU-hours."]}}